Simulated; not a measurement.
{"formula": "Mg4CoZn", "space_group": "I4/mcm", "property": "orbital make-up of the electronic states", "method": {"name": "r²SCAN, with Löwdin's projections of the states", "program": "our DFT code", "known_error": "In our tests on 61 crystals, our DFT code and VASP agreed within 0.05 eV on a centre and 1 point on a share nine times in ten, but another choice of orbitals often changes a share by 10 to 60% of itself, and typically moves a centre by 0.1 eV, or by 0.3 for an early metal's d and 0.7 for a metal's p."}, "notes": ["Our DFT code projects the states on free atoms' orbitals, made orthogonal by Löwdin's method, and our own script averages over energy, so counts and shares are approximate.", "A shell's centre is the mean energy of the middle 80% of its filled states, over all its element's atoms, and its marks are the means around their 10% and 90% points. Its count includes its share of the bonds, so a formally empty shell has one too.", "In our tests against measurement (in arXiv:1505.05245 and arXiv:2007.11150), r²SCAN put the d states of Zn and Cd 1.6 to 3.2 eV too high.", "Energies are from the Fermi level, and states are counted down to −12 eV, or −17 for Zn 3d. A shell may have gaps between its marks, so its centre is a mean and needn't be a level. Weight in a distant band can pull a mark far out, and the centre too.", "Densities of states are of both spins, and are converged to about 5%, except beside narrow peaks and in dips. Those at the Fermi level are averaged over about 0.1 eV, so beside a steep edge they take in its tail.", "The remaining notes are on the crystal's structure and ground state.", "r²SCAN puts the magnetic metals Cr, Fe and Co too low in energy beside many of their compounds, so one that has been made can seem unstable, most of all where that element is among its competing phases.", "r²SCAN can give a metal moments that are too large, or that the real one lacks, and can choose the wrong order."], "caution": "Some of these results are doubtful; see the notes after them.", "values": {"filled_shells": {"Co 3d": {"electrons_per_atom": 8.2, "centre_eV": -1.86, "lower_mark_eV": -2.9, "upper_mark_eV": -0.8}, "Zn 3d": {"electrons_per_atom": 10.0, "centre_eV": -7.57, "lower_mark_eV": -7.6, "upper_mark_eV": -7.5}}, "states_at_the_fermi_level_per_eV_per_atom": 0.39, "mean_states_per_eV_per_atom_in_ranges_from_the_fermi_level": {"−1.5 to 0 eV": 0.67, "−0.3 to 0 eV": 0.32, "0 to 0.3 eV": 0.52, "0 to 1.5 eV": 0.43}, "shares_at_the_fermi_level_percent": {"Co 3d": 36, "the rest": 64}, "states_at_the_fermi_level_per_eV_per_atom_of_its_element": {"Co 3d": 0.84, "Zn 3d": 0.005}}, "structure": {"cell": {"a": 6.367, "c": 11.038}, "sites": [["Mg", "16l", 0.1744, 0.6744, 0.1365], ["Co", "4a", 0, 0, 0.25], ["Zn", "4c", 0, 0, 0]], "relaxed_in": "r²SCAN", "starting_structure": "a calculated one from the Alexandria database"}, "ground_state": {"method": "r²SCAN", "program": "our DFT code", "energy_above_hull_meV_per_atom": 115, "magnetic_order": "antiferromagnetic"}, "notes_on_the_results": {"notes": ["Within 1.5 eV of the Fermi level the density of states, per eV and atom and averaged over about 0.1 eV, is highest (1.24) at −0.85 eV. It stays above half of that from −1.38 to −0.68 eV. Within 1.5 eV of the Fermi level it is lowest (0.21) at −0.45 eV.", "The rest of the states lies in shells that aren't named, such as most elements' outer s, or in no orbital, as between the atoms. At the Fermi level it is so large that the named shells are a poor description. Most metals' empty p shells aren't projected on, so their neighbours' counts and shares take in part of that weight."]}, "run_times": {"this_property": ["Our DFT code, r²SCAN single point with density of states (24 atoms, 144 k-points, 726-point k-mesh for the density of states, spin-polarised): 2.2 min on 16 vCPUs (AMD EPYC)."]}}